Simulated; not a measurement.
{"formula": "ZnInGaSe2S2", "space_group": "C2", "property": "piezoelectric response", "method": {"name": "r²SCAN, from the Berry phases and stresses of strained cells, the Born charges and the vibrations at Γ, at 0 K", "program": "dft", "known_error": "In our tests of r²SCAN on three crystals like wurtzite, d₃₃ was 2 to 20% from the measured one, and a soft crystal's coefficients, or those whose electrons' and atoms' parts largely cancel, can be much further off."}, "notes": ["The coefficients are the independent ones of one domain, in Voigt's notation, with x along a and y in the plane of a and b. e is for a held strain, and d for a free crystal. Both change sign in the inverted crystal.", "The remaining notes are on the crystal's structure and ground state.", "The gap in r²SCAN is typically 20 to 30% too narrow, by our tests."], "values": {"largest_longitudinal_e_C_per_m2": 0.24, "largest_longitudinal_d_pC_per_N": 3.6, "largest_shear_d_pC_per_N": 7.3, "size_of_hydrostatic_d_pC_per_N": 0.4, "largest_longitudinal_g_mV_m_per_N": 44.0, "largest_thickness_coupling_k2_percent": 0.8, "largest_shear_thickness_coupling_k2_percent": 1.3, "largest_clamped_film_e31f_C_per_m2": 0.23, "largest_harvesting_figure_GPa": 0.64, "e_C_per_m2": {"e14": -0.07, "e16": -0.17, "e21": -0.23, "e22": -0.01, "e23": 0.17, "e25": -0.05, "e34": 0.11, "e36": -0.08}, "d_pC_per_N": {"d14": -1.9, "d16": -5.1, "d21": -3.4, "d22": 0.0, "d23": 3.1, "d25": -3.4, "d34": 3.2, "d36": -2.3}, "elastic_constants_GPa": {"C11": 80.8, "C12": 34.3, "C13": 13.0, "C22": 61.4, "C23": 34.5, "C33": 71.8, "C44": 34.9, "C55": 15.6, "C66": 33.3, "C15": -0.4, "C25": 0.1, "C35": 0.9, "C46": 0.3}}, "structure": {"cell": {"a": 7.875, "b": 10.731, "c": 5.643, "beta": 134.23}, "sites": [["Zn", "2a", 0, 0, 0], ["In", "2a", 0, 0.5042, 0], ["Ga", "2b", 0, 0.7602, 0.5], ["Se", "4c", 0.2279, 0.1433, 0.4767], ["S", "4c", 0.2326, 0.8715, 0.9844]], "relaxed_in": "r²SCAN", "starting_structure": "a calculated one from the Open Quantum Materials Database"}, "ground_state": {"method": "r²SCAN", "program": "dft", "energy_above_hull_meV_per_atom": 18, "magnetic_order": "none"}, "notes_on_the_results": {"notes": ["The longitudinal e is largest in size along (x, y, z) = (0.80, 0.58, 0.15), at −0.24 C/m². Of that, +0.57 comes from the electrons with the atoms held, and −0.81 from the atoms' shifts.", "A plate's most nearly longitudinal thickness vibration has a coupling k² of up to 0.8%, with the plate's normal along (x, y, z) = (0.80, 0.58, 0.18). Along it, the static permittivity with the cell held is 9.2, and the stiffness against stretching is 86 GPa. A shear thickness vibration's k² is up to 1.3%, with the normal along (x, y, z) = (0.98, 0.00, 0.22). Its motion is along (x, y, z) = (0.00, 1.00, 0.00), with an e of 0.19 C/m² in size and a stiffness at zero field of 33.5 GPa. The static permittivity along that normal is 9.0.", "In a film that its substrate holds in the plane, the transverse coefficient e₃₁,f, which is the charge on its faces for a stretch in the plane, is up to 0.23 C/m² in size, with the film's normal along b. With that normal, e₃₁,f is −0.23 C/m² for a stretch along (x, y, z) = (0.99, 0.00, 0.12), against +0.18 for one across that. Of the −0.23, +0.55 comes from the electrons with the atoms held, and −0.78 from the atoms' shifts, to which the vibration at 211 cm⁻¹ (62% Se, 17% Zn and 14% In, by kinetic energy) gives −0.65. The harvesting figure e₃₁,f²/ε is up to 0.64 GPa, with the normal along b, where the film's relative permittivity is 9.5.", "In size, the largest longitudinal d is 3.6 pC/N, along (x, y, z) = (0.79, 0.58, 0.19). The largest voltage coefficient g of a plate with electrodes on its faces, which is d over the free crystal's permittivity, both along its normal, is 44.0 mV m/N, along (x, y, z) = (0.80, 0.57, 0.18). The largest shear coefficient of any cut is 7.3 pC/N in size, with the field along b, and the shear in the plane normal to the field. The hydrostatic coefficient, which is the polarisation that an equal pressure on all sides gives, is 0.4 pC/N in size. For a field along the polar axis, in whichever sense gives the larger result, the least of the three principal strain coefficients is −3.5 pC/N."]}, "run_times": {"this_property": ["r²SCAN DFPT Γ-point phonons, permittivity and Born charges with their ground state (7 atoms, 96 k-points, further k-points of its own for the field's response): 63 s on 16 vCPUs (Intel Xeon).", "r²SCAN single point with Berry-phase polarisation, 9 runs (7 atoms, 5×5×5 k-mesh): 13 to 18 s each on 4 vCPUs (Intel Xeon), summing to 2.3 min.", "Together these used 26 vCPU-minutes."]}}